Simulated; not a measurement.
{"formula": "Ac2MgCoO6", "space_group": "Fm-3m", "property": "magnetic ordering temperature, exchange couplings and magnons", "method": {"name": "r²SCAN+U (U = 2.3 eV on Co) fit to collinear orders' energies, with a classical Monte Carlo", "program": "The DFT code and UppASD 6.0.2", "known_error": "On oxides and fluorides with a U it was mostly too low, and came within a quarter of the measured ordering temperature for 7 of 9 in our first test but only 1 of 11 in a second, where it gave 0.1 to 2 times the measured one, and it was far too high for a ferromagnetic iodide."}, "notes": ["These values belong to the calculated collinear order, which may well not be the real one, and another order would have others.", "The couplings are from the energies of collinear orders, with the relaxed crystal held. 10 runs were made, in cells of up to 40 atoms. The k-meshes have 16 to 36 points.", "The model leaves out anisotropy, which can hold a collinear order against a small gain.", "The Curie–Weiss temperature is much rougher than an ordering temperature, and can have the wrong sign where couplings compete.", "A coupling's neighbours are the number of such pairs that an atom of its first site has, on average.", "With the same couplings, quantum spins S would have mean-field and Curie–Weiss temperatures (S + 1)/S times as large as these classical ones.", "With a U the couplings and magnons may still be too strong. Classical spins order too low, which can hide that in the temperature.", "The values leave out spin–orbit coupling.", "The remaining notes are on the crystal's structure and ground state.", "In our tests on oxides, the gap in r²SCAN with a U missed measured ones by 0.5 eV on average, and was about as often too wide as too narrow.", "With spin–orbit coupling a gap in r²SCAN+U is usually too narrow, so it needn't be nearer the real one than the gap without.", "r²SCAN+U can choose the wrong magnetic order, or give one to a crystal that really has none."], "caution": "Some of these results are doubtful; see the notes after them.", "structure": {"cell": {"a": 7.825}, "sites": [["Mg", "4a", 0, 0, 0], ["Co", "4b", 0.5, 0.5, 0.5], ["Ac", "8c", 0.25, 0.25, 0.25], ["O", "24e", 0.2597, 0, 0]], "relaxed_in": "r²SCAN+U (U = 2.3 eV on Co)", "starting_structure": "a calculated one from the Alexandria database"}, "values": {"neel_temperature_K": null, "mean_field_temperature_K": null, "curie_weiss_temperature_K": -8.5, "model_keeps_the_order": false, "magnon_bandwidth_meV": null, "mean_spins_with_what_they_induce_μB": {"Co": 1.0}, "chief_couplings": [{"pair": "Co–Co", "distance_Å": 5.53, "neighbours": 12, "spins": "half opposed", "J_meV": -0.16}, {"pair": "Co–Co", "distance_Å": 7.83, "neighbours": 6, "spins": "opposed", "J_meV": -0.05}]}, "ground_state": {"method": "r²SCAN+U", "program": "dft", "energy_above_hull_meV_per_atom": 0, "magnetic_order": "antiferromagnetic"}, "notes_on_the_results": {"notes": ["They are fitted to E = −Σ J e·e over pairs of unit vectors, so a positive J favours parallel spins. There are 2 couplings, out to 7.8 Å, which take in those of longer bonds. The fit misses the energies by 0.01 meV per spin, where those energies span 1.4 meV per spin. One of the orders lies 0.13 meV per spin below the calculated order.", "All of one atom's couplings add up to: Co +0.28 meV. In such a sum each counts as positive where it favours this order. In the model, parallel spins lie 1.2 meV per spin above this order, with the structure held.", "Cooled in UppASD, the model ends in another collinear order, 0.13 meV per spin below this order. That gain is 48.2% of the cooled state's energy. In that state the Co–Co pairs at 5.53 Å that are parallel in this order have a mean cosine of −0.33, and the Co–Co pairs at 5.53 Å that are opposed in this order have a mean cosine of −0.33.", "In a classical Monte Carlo (UppASD) the cooled state orders at 0.73 K, against 2.1 K in mean field. Since that state isn't the collinear order that was calculated, neither of its temperatures is given as a value."]}, "run_times": {"this_property": ["r²SCAN+U single point, 8 runs (spin-polarised): from 52 s (20 atoms, 32 k-points) to 6.5 min (40 atoms, 16 k-points) on 4 vCPUs (Intel Xeon), summing to 24 min.", "r²SCAN+U single point, 2 runs (40 atoms, 16 k-points, spin-polarised): 53 to 63 s each on 16 vCPUs (Intel Xeon).", "UppASD, classical Heisenberg Monte Carlo temperature scan with the model's ground state (2 spins and 18 couplings per cell, supercells of some thousands of spins): 20 s on 16 vCPUs (Intel Xeon).", "Together these used 2.2 vCPU-hours."]}}